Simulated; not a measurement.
{"formula": "VCr2Si", "space_group": "P4_2/mmc", "property": "a calculation that gave no result", "of": {"calculation": "magnetocrystalline anisotropy", "settings": {"functional": "r2SCAN", "self-consistent": false}}, "method": {"name": "magnetocrystalline anisotropy, for the crystal as relaxed in r²SCAN", "program": "dft"}, "notes": ["The remaining notes are on the crystal's structure and ground state.", "r²SCAN puts the magnetic metals Cr, Fe and Co too low in energy beside many of their compounds, so one that has been made can seem unstable, most of all where that element is among its competing phases."], "caution": "The crystal's structure or ground state is in some doubt; see the notes after the results.", "structure": {"cell": {"a": 4.551, "c": 4.529}, "sites": [["V", "2e", 0, 0, 0.25], ["Cr", "4k", 0.2524, 0.5, 0.5], ["Si", "2c", 0, 0.5, 0]], "relaxed_in": "r²SCAN", "starting_structure": "a calculated one from the Open Quantum Materials Database"}, "ground_state": {"method": "r²SCAN", "program": "dft", "energy_above_hull_meV_per_atom": 35, "magnetic_order": "antiferromagnetic", "kind_of_order_is_decided_in_this_method": false}, "notes_on_the_results": {"notes": ["The anisotropy is not settled, since spin–orbit coupling cants the spins or mixes the levels too strongly for second variation to hold. Second variation gives K = 1.57 MJ/m³, which isn't given as a value. Spin–orbit coupling is added to the collinear state by second variation. In r²SCAN the spin moments within atomic spheres are Cr ±0.54 μB. The finest k-mesh has 11,664 points, with 63 empty bands and a smearing of 0.1 eV.", "The remaining notes are on the crystal's structure and ground state.", "The crystal lies 35 meV per atom above another structure of this formula, one built by analogy with a form of Mn₂VSi, in space group Fm-3m.", "The magnetic order is undecided, since the lowest states are too close to rank with confidence. DFT often gives a metal weak moments that the real one lacks, so this one's may not be real."]}, "run_times": {"this_calculation": ["r²SCAN single point with force-theorem magnetic anisotropy, 3 runs (8 atoms, 432 k-points, spin-polarised): from 51 s to 5.2 min (11,664-point k-mesh for the non-self-consistent bands) on 16 vCPUs (AMD EPYC), summing to 8.1 min.", "pymatgen, Ewald sums of magnetic dipoles: 1 s on 4 vCPUs (AMD EPYC).", "Together these used 2.2 vCPU-hours."]}}